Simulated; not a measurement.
{"subject": "Diffusion of one Ru adatom on bare RuAl(110)", "series": ["Adatoms on bare RuAl(110), in which the adatom changes", "Ru adatoms on bare faces of compounds and semiconductors, in which the substrate changes"], "substrate": "The cell has Al₃₂Ru₃₂ and one adatom, in 11.91 × 10.31 Å at 125°, and is 21.8 Å high. The slab was cut from the bulk crystal, with 4 atomic layers. The lowest 2 are held at the bulk's places. Its lattice constants are r²SCAN+rVV10's. In r²SCAN+rVV10 this slab is slightly lower with weak magnetic moments, which may be an artefact of the functional. The clean slab was relaxed in each semilocal method, also from one random shake, which found nothing lower by over 0.02 eV.", "method": {"rev-vdW-DF2": "Plane-wave PAW in the DFT code, with a cutoff of 420 eV (the middle of a smooth one), 3 × 3 k-points centred on Γ, Gaussian smearing of 0.15 eV extrapolated to zero, and a dipole correction. Spin is collinear, with a free moment. Each site and saddle is converged to 0.03 eV/Å on DFT's own forces, and each saddle's DFT curvature along its path is negative or nearly zero, unless a doubt says otherwise. Forces had an SCF tolerance of 1e-6 eV an atom, which is looser than the default. Each energy had the default, and the program's search for lower electronic states. In a magnetic slab that search keeps the order of the slab's moments.", "r²SCAN+rVV10": "Converged in the same way in the same cell, with a cutoff of 450 eV. Its points began at rev-vdW-DF2's, and it had no search of its own for other sites or paths.", "RPBE": "Converged in the same way in the same cell, with a cutoff of 420 eV. Its points began at rev-vdW-DF2's, and it had no search of its own for other sites or paths.", "search": "The learned potential PET-MAD-S v1.6.0 and then PET-OMat-S v1.0.0, corrected to this case's 14 rev-vdW-DF2 points, proposed the structures. From 9 unlike places it found 2 sites and traced 3 paths between sites. Exchange with the surface's atoms isn't covered. Every energy here is DFT's, but which sites a saddle joins, and the stability of each point in other directions, rest on that corrected potential.", "left_out": "The energies have no zero-point or thermal part, and no spin–orbit coupling. The cell is neutral, and the surface has no defects but those named."}, "known_errors": ["Against 87 measured barriers on flat faces, mostly of metals, r²SCAN+rVV10's median error is 26% (0.08 eV), more often too high than too low, which misses our mark of 20%. Between cases that share an adatom or a substrate and differ by over 0.1 eV, it has the right order in 169 of 186 pairs, with a mean error of 47% of the mean difference. The measurements have errors too, and those of different laboratories sometimes differ severalfold. Only 9 of them aren't on metals (Ge(001), Si(001), TiO2(110), graphene), and there the median error is 31% (0.09 eV), or 26% in PBEsol.", "Against 26 measured adsorption energies of metal atoms, nearly all on metals, r²SCAN+rVV10's median error is 26% (0.53 eV; always guessing the measured median gives 15%), and it binds too strongly in 21. That misses our mark of 10%.", "A harder search from other starts, begun on another potential, was made for 19 random cases of this sort (4 slower ones, on the less symmetric faces above all, had not ended, and may do worse). It changed 1 of 18 barriers by over 0.03 eV (+0.12 eV), and 3 more had a value in only one of the searches. Rearranged structures are only met by chance, and it met one over 0.1 eV below the usual search's lowest in 4 of those cases. In one its lowest site was 0.1 eV (3%) lower.", "Thicker or wider slabs of this sort weren't tried with an adatom."], "meanings": "An adsorption energy is from the clean slab and the free atom, and is negative where the atom binds. A barrier for hopping is the highest saddle on the lowest route that was found from the adatom's lowest site to a copy of it, less that site's energy. A structure counts as rearranged, and not as a site, if an atom of the slab has left its place, or if the adatom lies over 2 Å below where it would touch the slab from above (by covalent radii).", "doubts": ["Some of these results are doubtful; see the notes after them."], "energies_eV": {"barrier for hopping, in the easiest direction": {"rev-vdW-DF2": 0.831, "r²SCAN+rVV10": 0.749, "RPBE": 0.713}, "adsorption energy": {"rev-vdW-DF2": -5.593, "r²SCAN+rVV10": -5.092, "RPBE": -4.558}}, "agreement_between_methods": ["The barrier for hopping spans 0.118 eV among these 3 methods, or 15% of their mean size.", "The adsorption energy spans 1.035 eV among these 3 methods, or 20% of their mean size.", "They agree on the sign of each energy that more than one of them gives."], "rates_per_second": {"about": "At 25, 100, 250 and 400 °C, for crossing one copy of that saddle from the site that its barrier counts from, by transition-state theory with no tunnelling or recrossing. Every method takes rev-vdW-DF2's prefactors, which treat the adatom alone, on a held slab, as a quantum harmonic oscillator. The prefactors haven't been checked against measurements, and an error of 0.1 eV in a barrier changes a rate 49-fold at 25 °C and 5.6-fold at 400 °C.", "hopping, in the easiest direction": {"prefactor": "2.2e12, 2.2e12, 2.2e12, 2.2e12 (from vibrations of 2.1, 4.2 and 6.3 THz at the site, and 4.0 and 6.4 THz across the saddle)", "rev-vdW-DF2": "1.9e-2, 1.3e1, 2.1e4, 1.3e6", "r²SCAN+rVV10": "4.7e-1, 1.7e2, 1.3e5, 5.3e6", "RPBE": "1.9e0, 5.1e2, 2.9e5, 9.9e6", "fastest_over_slowest": "99, 39, 14, 7.6"}}, "routes_in_rev-vdW-DF2": {"barrier for hopping, in the easiest direction": "Routes of this height span the whole plane. On the corrected potential one of them has 1 move, of 3.0 Å, and advances by (-3.0, 0.0) Å."}, "sites_and_saddles_in_rev-vdW-DF2": {"lowest site": {"nearest_neighbours_A": "2 Ru at 2.33", "height_over_the_clean_slab's_outermost_atom_A": 1.62, "most_displaced_atom_of_the_slab": "Ru, by 0.13 Å", "adatom's_Bader_charge_e": -0.68, "adatom's_Hirshfeld_moment_muB": 0.0, "change_in_the_work_function_eV": -0.27, "atoms_around_the_adatom_A": "Ru 0.00 0.00 0.00; Ru 1.61 0.00 -1.68; Ru -1.61 0.00 -1.68; Al 0.00 2.14 -1.50; Al 0.00 -2.15 -1.50; Al 0.00 0.00 -3.80; Al 2.99 2.17 -1.60; Al -2.99 2.17 -1.60; Al -2.99 -2.17 -1.60; Al 2.99 -2.17 -1.60"}, "saddle of the hop": {"energy_over_the_lowest_site_eV": 0.831, "nearest_neighbours_A": "1 Ru at 2.28, 1 Al at 2.33", "height_over_the_clean_slab's_outermost_atom_A": 1.71, "most_displaced_atom_of_the_slab": "Al, by 0.24 Å", "adatom's_Bader_charge_e": -0.7, "adatom's_Hirshfeld_moment_muB": 0.0, "change_in_the_work_function_eV": -0.26, "adatom's_rough_share_of_the_motion_along_the_path": 0.86, "atoms_around_the_adatom_A": "Ru 0.00 0.00 0.00; Ru -0.62 1.31 -1.76; Al 1.06 -0.96 -1.85; Al -2.02 -0.87 -1.60; Ru 2.36 1.26 -1.65; Ru -0.53 -2.92 -1.70; Al 0.93 3.40 -1.70; Ru -0.56 -0.77 -3.82; Ru -3.46 1.31 -1.76; Al 0.97 1.31 -3.85"}}, "clean_surface": {"work_function_eV": {"rev-vdW-DF2": 4.91, "r²SCAN+rVV10": 4.83, "RPBE": 4.59}, "top_layer's_d_band_centre_from_the_Fermi_level_eV": {"rev-vdW-DF2": {"Ru": -0.86}}, "largest_Hirshfeld_moment_of_an_atom_muB": {"rev-vdW-DF2": 0.0, "r²SCAN+rVV10": 0.32, "RPBE": 0.0}}, "free_atom": {"moment_muB": {"rev-vdW-DF2": 4.0, "r²SCAN+rVV10": 4.0, "RPBE": 4.0}}, "notes_on_the_results": {"doubts": ["The methods give the adatom unlike spins at its lowest site, with 0.0 μB in rev-vdW-DF2, 1.3 μB in r²SCAN+rVV10 and 0.0 μB in RPBE.", "The clean slab is magnetic in r²SCAN+rVV10 (up to 0.32 μB on an atom), but not in rev-vdW-DF2 and RPBE. That magnetism may be an error of the functional, which its values then carry."]}, "run_times": ["r²SCAN+rVV10 relaxation of a clean slab (64 atoms): 1,254 s on 16 vCPUs (AMD EPYC).", "rev-vdW-DF2 relaxation of a clean slab, 2 runs (64 atoms): 90 to 283 s each on 16 vCPUs (AMD EPYC).", "search for sites and paths on the learned potential PET-MAD-S v1.6.0 (65 atoms): 168 s on 8 vCPUs (AMD EPYC).", "rev-vdW-DF2 single points that steer the search in the DFT code, 5 runs (65 atoms): 76 to 185 s each on 16 vCPUs (AMD EPYC, Intel Xeon).", "search for sites and paths on the learned potential PET-OMat-S v1.0.0, corrected to the DFT points so far, 3 runs (65 atoms): 208 to 357 s each on 8 vCPUs (AMD EPYC).", "rev-vdW-DF2 points that settle a minimum, and its search for lower states, in the DFT code (65 atoms): 287 s on 16 vCPUs (AMD EPYC).", "rev-vdW-DF2 points that settle a saddle, and its search for lower states, in the DFT code (65 atoms): 963 s on 16 vCPUs (Intel Xeon).", "rev-vdW-DF2 single point of a clean slab, with the search for lower states, in the DFT code (64 atoms): 183 s on 16 vCPUs (AMD EPYC).", "rev-vdW-DF2 states of a free atom in the DFT code (1 atoms): 24 s on 8 vCPUs (AMD EPYC).", "rev-vdW-DF2 single points for the adatom's vibrations in the DFT code, 2 runs (65 atoms): 90 to 160 s each on 16 vCPUs (AMD EPYC, Intel Xeon).", "r²SCAN+rVV10 single point of a clean slab, with the search for lower states, in the DFT code (64 atoms): 363 s on 16 vCPUs (AMD EPYC).", "r²SCAN+rVV10 states of a free atom in the DFT code (1 atoms): 40 s on 8 vCPUs (AMD EPYC).", "r²SCAN+rVV10 points that settle a minimum, and its search for lower states, in the DFT code (65 atoms): 838 s on 16 vCPUs (Intel Xeon).", "r²SCAN+rVV10 points that settle a saddle, and its search for lower states, in the DFT code (65 atoms): 866 s on 16 vCPUs (AMD EPYC).", "RPBE relaxation of a clean slab, 2 runs (64 atoms): 79 to 199 s each on 16 vCPUs (AMD EPYC).", "RPBE single point of a clean slab, with the search for lower states, in the DFT code (64 atoms): 186 s on 16 vCPUs (AMD EPYC).", "RPBE states of a free atom in the DFT code (1 atoms): 16 s on 8 vCPUs (AMD EPYC).", "RPBE points that settle a minimum, and its search for lower states, in the DFT code (65 atoms): 793 s on 16 vCPUs (Intel Xeon).", "RPBE points that settle a saddle, and its search for lower states, in the DFT code (65 atoms): 175 s on 16 vCPUs (AMD EPYC)."]}